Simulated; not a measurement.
{"formula": "AgCu4F7", "space_group": "Imm2", "property": "magnetic ground state among collinear orders", "method": {"name": "r²SCAN+U (U = 3 eV on Cu)", "program": "dft", "known_error": "It can choose the wrong order, or give one to a crystal that really has none, and on three antiferromagnets of divalent Cu in our tests, r²SCAN with a U made the strongest coupling 1.3 to 1.9 times the measured one. Its competing phases and elements may have used any of our builds. Put on one zero, their energies agreed within 0.13 meV per atom in nine of ten, but about one magnetic run in fifty ended in another state."}, "notes": ["The moments are spins alone, and a site's is that within a sphere whose radius is about 0.4 of its atom's shortest bond.", "A label such as Cu1 counts that element's sites, in the structure's order.", "In our tests on five chlorides and bromides, the gap in r²SCAN with a U was up to 1.5 eV too narrow. We have tested no fluoride, whose gap may be several eV too narrow.", "Where Cu is beyond divalent, the gap and the moments can be false: r²SCAN with a U gave both to LaCuO₃, whose films are paramagnetic metals (Wang et al., arXiv:2504.07369, 2025)."], "caution": "Some of these results are doubtful; see the notes after them.", "structure": {"cell": {"a": 3.876, "b": 16.15, "c": 4.746}, "sites": [["Ag", "2a", 0, 0, 0], ["Cu", "4d", 0, 0.2425, 0.4737], ["Cu", "4d", 0, 0.4241, 0.1446], ["F", "2b", 0, 0.5, 0.8284], ["F", "4d", 0, 0.1278, 0.4849], ["F", "4d", 0, 0.2562, -0.0214], ["F", "4d", 0, 0.3586, 0.4772]], "relaxed_in": "r²SCAN+U (U = 3 eV on Cu)", "starting_structure": "a calculated one from the Alexandria database"}, "values": {"magnetic_order": "antiferromagnetic", "kind_of_order_is_decided_in_this_method": true, "net_moment_μB_per_formula_unit": 0.0, "site_moments_μB": {"Cu1": [0.75, -0.75], "Cu2": [0.06, -0.06], "F2": [0.06, -0.06], "F4": [0.04, -0.04]}, "list_of_orders": [{"order": "the ground state's order (spins opposed in half of the Cu1–Cu1 pairs at 3.07 Å, all at 3.91 Å, all at 4.69 Å and all at 7.81 Å)", "energy_meV_per_magnetic_atom": -32}, {"order": "spins opposed in half of the Cu1–Cu1 pairs at 3.07 Å, all at 3.91 Å, none at 4.69 Å and none at 7.81 Å", "energy_meV_per_magnetic_atom": -32}, {"order": "spins opposed in half of the Cu1–Cu1 pairs at 3.07 Å, all at 3.91 Å, all at 4.69 Å and none at 7.81 Å", "energy_meV_per_magnetic_atom": -31}, {"order": "spins opposed in all of the Cu1–Cu1 pairs at 3.07 Å, none at 3.91 Å, none at 4.69 Å and all at 7.81 Å", "energy_meV_per_magnetic_atom": -2.4}, {"order": "parallel spins", "energy_meV_per_magnetic_atom": 0}]}, "ground_state": {"method": "r²SCAN+U", "program": "dft", "energy_above_hull_meV_per_atom": 136}, "notes_on_the_results": {"notes": ["By their coarse meshes of k-points, the list's energies can be several meV off.", "The lowest calculated mixture of competing phases rests on the fitted energy of Cu, with which that metal's compounds are usually off by 0.1 eV for each of its atoms, and seldom by over 0.3. Alloys and other metal-rich compounds of Cu are left out in r²SCAN+U, and one of them might lower the mixture.", "Spins are opposed in half of the Cu1–Cu1 pairs at 3.07 Å and in all at 3.88 Å. The pairs that F bridges at over 140° are Cu–F–Cu at 3.88 Å (178°) and 4.75 Å (169°), all opposed.", "This is the lowest state found from 13 collinear starts. The list's distances and energies, per magnetic atom, are from rougher runs with fewer k-points, on the structure relaxed from parallel spins. With the two compared states relaxed and with the full k-points, this state lies 35 meV per magnetic atom below parallel spins. The list leaves out further states, from −1.0 up. In the list, the state at 0 is a metal. The atoms that count as magnetic here are half of the Cu.", "The electrons with a U may settle in several states, and this is the lowest that a search found in this cell."]}}